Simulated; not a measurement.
{"formula": "CsLiPtCl6", "space_group": "P312", "property": "refractive index and optical absorption", "method": {"name": "r²SCAN+rVV10 by independent particles, moved to HSE06's gap, without excitons, local fields, phonons or spin–orbit coupling", "program": "dft", "known_error": "In our tests on 54 crystals with direct gaps over 1.2 eV, it missed the refractive index measured below the gap by 3% on average, while Abbe numbers were about a quarter too high, and absorption near the edge was often only half the measured."}, "notes": ["If p, d or f levels of Pt form a band edge, spin–orbit coupling mixes them, which can brighten a weak or forbidden transition, though not one that parity forbids.", "If this gap lies between the filled and the empty d levels of Pt, excitations within that shell can absorb light far below it.", "The onsets share the error of HSE06's gap. We have no test on such crystals, and in our tests on nine compounds of Pd, Pt or Ir without moments, none an oxide, fluoride or chloride, HSE06 missed the measured gap by 0.3 eV on average, either way.", "Coordinates of k are in the reciprocal axes of the conventional cell.", "The remaining notes are on the crystal's structure and ground state.", "In our tests on compounds of Rh, Ir, Pd, Pt or Au with oxygen or a halogen, the gap in r²SCAN+rVV10 was typically 30 to 50% narrower than HSE06's, which may itself be too wide.", "With spin–orbit coupling a gap in r²SCAN+rVV10 is usually too narrow, so it needn't be nearer the real one than the gap without."], "caution": "Some of these results are doubtful; see the notes after them.", "structure": {"cell": {"a": 6.278, "c": 7.789}, "sites": [["Cs", "1a", 0, 0, 0], ["Li", "1d", "1/3", "2/3", 0.5], ["Pt", "1f", "2/3", "1/3", 0.5], ["Cl", "6l", 0.3715, 0.0232, 0.6729]], "relaxed_in": "r²SCAN+rVV10", "starting_structure": "a calculated one from the Alexandria database"}, "values": {"refractive_index_at_long_wavelengths": 1.83, "electronic_permittivity": 3.35, "refractive_index_at_589_nm": 1.9, "refractive_index_at_589_nm_by_polarisation": {"across c": 1.91, "along c": 1.88}, "birefringence_at_long_wavelengths": 0.015, "birefringence_at_589_nm": 0.025, "abbe_number": 16, "onset_of_direct_absorption_at_1_per_μm_eV": 3.54, "onset_above_band_gap_eV": 0.01, "onset_of_direct_absorption_at_10_per_μm_eV": 3.66, "direct_absorption_at_589_nm_per_μm": 0, "efficiency_of_an_ideal_solar_cell_0.5_μm_thick_by_direct_absorption_percent": 1.1}, "ground_state": {"method": "r²SCAN+rVV10", "program": "dft", "energy_above_hull_meV_per_atom": 78, "magnetic_order": "none"}, "notes_on_the_results": {"notes": ["Every transition is moved up by 1.08 eV, which makes the least direct gap 3.53 eV, as in HSE06. That is also its band gap.", "The transition across r²SCAN+rVV10's least direct gap, at a point near k = (0.67, −0.33, 0.08), is weak: its Kane energy 2|p|²/m is 0.05 eV, as a mean over polarisations (0.00 across c and 0.15 along c). The first transition at that point whose mean Kane energy is 1 eV or more lies 2.56 eV higher.", "The polarisations' onsets lie close together: their spread, from where one reaches 1 per μm to where all do, is 0.03 eV.", "Up to 11 eV, the mean ε₂, smoothed by 0.1 eV, has peaks of 1.6 at 3.8 eV, 1.5 at 4.2 eV, 5.0 at 4.8 eV and 9.3 at 6.3 eV.", "Spin–orbit coupling, which is left out, narrows the least direct gap by 0.12 eV, and may move the onsets by as much."]}, "run_times": {"this_property": ["HSE06 single point with band energies (9 atoms, 48 k-points, bands at 5 k-points): 28 s on 16 vCPUs (Intel Xeon).", "r²SCAN+rVV10 single point with independent-particle optics (9 atoms, 81 k-points, 89 bands, k·p interpolation between the k-points): 17 s on 4 vCPUs (AMD EPYC).", "r²SCAN+rVV10 single point with independent-particle optics (9 atoms, 81 k-points, 1 k-point for the optics, 23 empty bands): 13 s on 4 vCPUs (AMD EPYC).", "Together these used 9.5 vCPU-minutes."]}}